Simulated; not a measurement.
{"formula": "BiInSe3", "space_group": "R3m", "property": "doping limits", "method": {"name": "r²SCAN+rVV10 supercells of the charged native defects, at one k-point, corrected for their size, and set against HSE06's band edges", "program": "VASP 6.6.1, with our DFT code for the band edges and the permittivity, and pydefect 0.10.1 for the correction", "known_error": "Where two crystals' limits differed by 0.75 eV or more, the one with the lower value had reached the higher measured carrier density in 26 of 26 p-type pairs, mostly against three oxides, and 36 of 47 n-type ones, and in wide gaps the limits can be too hopeful by 0.7 eV or more."}, "notes": ["The limits are from vacancies of Bi, In and Se; interstitial Bi, In and Se; the antisites Se on Bi, Se on In, Bi on In, In on Se, Bi on Se and In on Bi. Net charges are in brackets, with any spin. With its electrons paired, each is taken at its usual charges, or, if it has none, at growing charges of both signs, up to one that is too great for it, and beyond 4 only as far as its ions' full charges lead. Unpaired electrons are tried where one of those states has a level for them. A listed state needn't be the defect's stable one anywhere in the gap, and at a high charge may include carriers that the host traps beside it. The supercell has 50 atoms, and its images lie 10.7 Å apart. There, at one mean-value k-point, away from Γ, VASP relaxed 74 defect structures with PBEsol, and then, with r²SCAN+rVV10, each defect's best at each charge that it held. A relaxation stops, often at its first step in the second functional, once it is predicted to gain under 4 meV more in the first or 8 meV in the second, and that gain is counted. One that runs out of steps may have up to 50 meV left. The size correction (after Kumagai and Oba) uses a static permittivity of 13 to 53 by axis.", "A limit is the Fermi level at which the first of these native defects costs nothing, and says nothing of whether a dopant dissolves or is shallow.", "The remaining notes are on the crystal's structure and ground state.", "The ground state's two gaps alone don't show whether spin–orbit coupling has inverted the bands.", "Without spin–orbit coupling, the gap in r²SCAN+rVV10 of a compound of Pb, Bi or Po can be far wider than the real one, as it is in PbTe and Bi₂Te₃.", "With spin–orbit coupling a gap in r²SCAN+rVV10 is usually too narrow, unless the bands are inverted, so it needn't be nearer the real one than the gap without."], "caution": "Some of these results are doubtful; see the notes after them.", "values": {"host_band_gap_eV": 1.22, "p_type_limit_above_valence_band_eV": 0.0, "n_type_limit_below_conduction_band_eV": 0.13, "growth_for_these_limits": "the best for each doping"}, "structure": {"cell": {"a": 4.046, "c": 28.743}, "sites": [["Bi", "3a", 0, 0, 0], ["In", "3a", 0, 0, 0.2021], ["Se", "3a", 0, 0, 0.3886], ["Se", "3a", 0, 0, 0.5968], ["Se", "3a", 0, 0, 0.8232]], "relaxed_in": "r²SCAN+rVV10", "starting_structure": "a calculated one from the Materials Project"}, "ground_state": {"method": "r²SCAN+rVV10", "program": "our DFT code", "energy_above_hull_meV_per_atom": 4, "magnetic_order": "none"}, "notes_on_the_results": {"notes": ["Aligned by the mean electrostatic potential, HSE06's valence-band top lies 0.16 eV below r²SCAN+rVV10's, and its conduction-band bottom 0.03 eV above r²SCAN+rVV10's, whose gap is 1.03 eV with the supercell's settings. These values leave out spin–orbit coupling, which narrows the ground state's gap by 0.51 eV. The chemical potentials are bounded by the crystal's competing phases, calculated in our DFT code with r²SCAN+rVV10 at 0 K. Any lower form of its own formula is ignored. These energies put the crystal 4 meV per atom above its competing phases of other formulas, which is within the functional's error, so it is taken as level with them, which narrows the chemical potentials' range or fixes them.", "p-type limit: 0.00 eV, counted from the valence-band top into the gap. With the Fermi level there, interstitial In (3+) costs nothing. By HSE06's edges that is too near the edge to tell whether p-type doping is hindered. This is with chemical potentials, counted from the elements at 0 K, of −1.10 eV for Bi, −1.69 eV for In and 0.00 eV for Se, in equilibrium with elemental Se, solid Bi₂Se₃ from the Materials Project and solid In₂Se₃ (structure by analogy).", "In that growth, with the Fermi level at the valence-band top, the formation energies, in the order in which the donors would pin it, are 0.00 eV for interstitial In (3+), 0.17 eV for interstitial Bi (3+), 0.48 eV for the Se vacancy (2+), 0.91 eV for In on Se (3+), 0.37 eV for Se on In (+), 0.82 eV for interstitial In (2+, spin 1/2), 0.47 eV for Se on Bi (+), 1.32 eV for interstitial Bi (2+, spin 1/2), 1.75 eV for In on Se (2+, spin 1/2), 1.69 eV for interstitial In (+), 1.75 eV for the Se vacancy (+, spin 1/2) and 2.38 eV for In on Se (+). Interstitial In (3+) has 6 Se at 2.72 to 2.78 Å and 1 In at 3.26 Å.", "n-type limit: 0.13 eV, counted from the conduction-band bottom into the gap. With the Fermi level there, the Bi vacancy (3−) costs nothing. By HSE06's edges that is too near the edge to tell whether n-type doping is hindered. This is with chemical potentials, counted from the elements at 0 K, of −0.17 eV for Bi, −0.76 eV for In and −0.62 eV for Se, in equilibrium with solid Bi₂Se₃ from the Materials Project, solid In₂Se₃ (structure by analogy) and solid BiIn₂Se₄ (structure by analogy). The limit depends on how stable solid BiIn₂Se₄ really is, for which only a predicted structure was used.", "In that growth, with the Fermi level at the conduction-band bottom, the formation energies, in the order in which the acceptors would pin it, are −0.38 eV for the Bi vacancy (3−), −0.03 eV for In on Bi (2−), 0.08 eV for Bi on Se (−), 0.54 eV for the In vacancy (3−), 0.85 eV for the Se vacancy (2−), 1.44 eV for In on Se (3−), 1.33 eV for In on Se (2−, spin 1/2), 1.56 eV for the In vacancy (2−, spin 1/2), 2.20 eV for interstitial Se (2−) and 1.26 eV for In on Se (−). Where a defect costs more at a greater charge, by these energies it never takes that charge with the Fermi level in the gap. Around the Bi vacancy (3−), its 6 nearest Se (at first 2.82 to 3.08 Å away) move by up to 0.1 Å outwards and 0.1 Å inwards.", "Interstitial Bi (5+), interstitial Bi (4+), Se on In (3+), Se on In (2+), Bi on In (2+), Bi on In (+), In on Se (5+) and In on Se (4+) are left out, since each doesn't hold that charge here, and takes electrons from the valence band or from distant atoms. The Se vacancy (−), interstitial Se (−) and In on Bi (−) are left out, since each doesn't hold that charge here, and gives electrons to the conduction band or to distant atoms. Whether a defect holds a charge was tested only in PBEsol or r²SCAN, so a state that is left out might be held with the Fermi level between r²SCAN's band edge and HSE06's. The p-type limit lies beyond r²SCAN's own band edge, so such a state could pin the Fermi level sooner. A hole or an electron in a wide orbital that is made of a band's own states is taken to move with that band's edge from r²SCAN to HSE06. The formation energies above include that change, which is 0.03 eV for the Se vacancy (+, spin 1/2), 0.03 eV for interstitial Bi (2+, spin 1/2), 0.16 eV for the In vacancy (2−, spin 1/2), 0.07 eV for In on Se (3−), 0.03 eV for In on Se (2−, spin 1/2) and 0.07 eV for In on Bi (2−)."]}, "run_times": {"this_property": ["Our DFT code, r²SCAN single point, 2 runs (5 atoms): 8 s (100 k-points) and 16 s (392 k-points) on 4 vCPUs (AMD EPYC).", "Our DFT code, r²SCAN single point with band energies, 3 runs (5 atoms): from 7 s (144 k-points, bands at 4 k-points) to 13 s (100 k-points, bands at 33 k-points) on 4 vCPUs (AMD EPYC), summing to 32 s.", "Our DFT code, HSE06 single point with band energies (5 atoms, 121 k-points, bands at 7 k-points): 2.3 min on 16 vCPUs (AMD EPYC).", "Our DFT code, r²SCAN DFPT Γ-point phonons, permittivity and Born charges with their ground state (5 atoms, 200 k-points, further k-points of its own for the field's response): 36 s on 16 vCPUs (AMD EPYC).", "pydefect, finite-size charge corrections, 97 runs: 1 to 2 s each on 4 vCPUs, summing to 3.2 min.", "Its runs, timed or not, include those on the perfect crystal, and any on an element, but not those behind its hull of competing phases."]}}